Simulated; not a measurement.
{"formula": "Pd8AuTe2", "space_group": "C2/m", "property": "plasma frequency and Fermi velocity", "method": {"name": "r²SCAN", "program": "The DFT code and BoltzTraP2 26.3.1", "known_error": "In our tests on 28 metals, its plasma frequencies missed the measured ones by 13% in the median and were mostly too high, most of all in the magnets Fe and FeSn, at 1.7 and 2.6 times the measured."}, "notes": ["BoltzTraP2 interpolated the bands from 914 irreducible k-points. The sums over the Fermi surface are at 300 K, without spin–orbit coupling. The plasma frequency is Drude's, unscreened. All electrons are taken to have one mean free path λ, which isn't calculated. Correlations that make electrons heavier are left out."], "structure": {"cell": {"a": 15.137, "b": 4.116, "c": 6.325, "beta": 109.47}, "sites": [["Pd", "4i", 0.0859, 0, 0.4607], ["Pd", "4i", 0.1771, 0, 0.9345], ["Pd", "4i", 0.3582, 0, 0.7935], ["Pd", "4i", 0.4631, 0, 0.258], ["Au", "2a", 0, 0, 0], ["Te", "4i", 0.3056, 0, 0.337]], "relaxed_in": "r²SCAN", "starting_structure": "a calculated one from the Alexandria database"}, "values": {"plasma_frequency_eV": 3.79, "rms_fermi_velocity_1e5_m_per_s": 4.47, "resistivity_times_mean_free_path_1e-16_ohm_m2": 16.4, "lowest_plasma_frequency_eV": 3.35, "highest_plasma_frequency_eV": 4.0, "resistivity_times_mean_free_path_along_best_axis_1e-16_ohm_m2": 14.5, "resistivity_times_mean_free_path_along_worst_axis_1e-16_ohm_m2": 19.7}, "ground_state": {"method": "r²SCAN", "program": "dft", "energy_above_hull_meV_per_atom": 9, "magnetic_order": "none"}, "notes_on_the_results": {"notes": ["The plasma frequency is 4.00 eV at 20° from the normal to the ab plane, 3.99 along b and 3.35 along [10−1], with a root mean square of 3.79. On their own k-mesh, these sums have 0.47 states per eV and atom at the Fermi level.", "The resistivity times λ is 14.5 × 10⁻¹⁶ Ω m² along b, 15.9 at 25° from the normal to the ab plane and 19.7 at 6° from [10−1], with a harmonic mean of 16.4."]}, "run_times": {"this_property": ["r²SCAN single point with band energies, 5 runs (11 atoms, 240 k-points): from 14 s (bands at 121 k-points) to 35 s (bands at 914 k-points) on 16 vCPUs (AMD EPYC), summing to 2.0 min.", "BoltzTraP2, band interpolation and Boltzmann transport, 3 runs (11 atoms, 6 bands): from 3 s (121 irreducible k-points) to 7 s (914 irreducible k-points) on 4 vCPUs (AMD EPYC), summing to 15 s.", "Together these used 34 vCPU-minutes."]}}